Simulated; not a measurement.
{"property": "core-level binding energies and their shifts (XPS)", "surface": "amorphous SiO₂ with 4.1 Si–CH₃ per nm²", "species": "Hhfac (hexafluoroacetylacetone (enol)), after a reaction on the surface. It has become C6H5F6O2 (with CH3 from the slab, bonded to the surface's Si). Within the slab 1 Si–C bond opened.", "structure_from": "r²SCAN+rVV10 in our DFT code relaxed it, after a search with a learned potential. That search was for the whole adsorbate and met this product on the way, so other products may lie lower, and the barrier to it wasn't calculated. In that functional it lies at -1.58 eV from the clean slab and the free adsorbate.", "series": ["Core levels of the products of the adsorption of the β-diketones on amorphous SiO₂ with 4.1 Si–CH₃ per nm², changing the end groups", "Core levels of the products of the adsorption of Hhfac on the metals, nitrides and oxides that meet in selective deposition, changing the surface", "Core levels of the products of the adsorption of Hhfac on amorphous SiO₂, changing how the surface is ended"], "slab": "The slab was cut from a glass that the learned potential PET-MAD-S 1.6 quenched from the melt, and that r²SCAN+rVV10 relaxed to zero stress. Its lower part is held, and the cut bonds there are capped with H or OH. That potential chose which silanols to condense, and annealed the top, and r²SCAN+rVV10 then chose among several forms. CH₃ took the place of every silanol's OH, and one Si bears two. Here its cell has 56 O, 29 Si, 26 H, 11 C and 6 F in all, on 1.45 nm², which makes 0.69 of the added species per nm². This is one patch of 1.5 nm² of one glass, whose sites differ from each other and from other patches'. It has strained small rings, and hollows about 5 Å deep. Its CH₃ are crowded, so taking one off can also release strain.", "definition": "A binding energy is the energy that takes one electron out of that atom's core shell, with the other electrons relaxed and the nuclei held, as in the main line of an X-ray photoelectron spectrum (XPS). It counts from the clean face's vacuum level, with the substrate's own lines held where they are on the clean face, as spectra are aligned in practice. A measured spectrum counts from the sample's Fermi level, and so lies several eV lower, so it's the distances between the lines here, the substrate's included, that compare with one. A shift is this line less the other, so that a positive one is a higher binding energy. Its initial-state part is the change in the depth of the shell's Kohn–Sham level without a hole, and its final-state part is the rest, which is negative where the hole is better screened. Satellites, multiplets and vibrations are left out.", "method": "Plane-wave PAW DFT in VASP 6.6.1, in r²SCAN, HSE06 and PBEsol, all on that one structure, with a cutoff of 450 eV, real-space projectors, Gaussian smearing of 0.05 eV, the Γ point, and the Coulomb kernel cut off across the vacuum. The PAW files are O, Si_GW, H, C and F. Each energy is the difference of two self-consistent total energies, with and without the hole (ΔSCF). The hole is spherical and has no spin, and the rest of the core is frozen. The runs have no spin. The electron leaves the slab. Our own classical correction turns the thin slab, with a hole in every cell, into a thick solid with one hole. It treats the hole as a charge in a layered dielectric (after Komsa and Pasquarello, Phys. Rev. Lett. 110, 095505, 2013), whose permittivity is the slab's own answer to a field in r²SCAN. With a hole the bands' fillings are held, with few or no empty bands, so VASP's warnings of too few bands and of their order are expected. The energy is minimised until a step gains under 3 meV, or for at most 16 steps (twice, if those still gain over 30), in PBEsol from the ground state's orbitals, and then in each other functional from the last one's. That aims at the state which grows out of the ground state, though where the hole pulls an empty level down, electrons can drift into it. Charges are Bader's, from critic2, and count the hole's own. They're only a rough guide to a shift, since a hole makes its atom's basin swell, and the border between two atoms of one element moves easily. So a species' gain of Bader electrons overstates what the hole draws from the slab, most of all where its atom is bonded to the surface. A bond here is a distance within about 0.4 Å of the sum of two covalent radii.", "scale": "The calculation gives only differences, so each functional is made to match one measured line of each element, which no shift depends on: O 1s at 539.9 eV in H2O gas (as given by Ozaki et al., 2016); C 1s at 290.84 eV in CH4 gas (as given by Wang and Chong, 2025); F 1s at 694.31 eV in HF gas (as given by Beach, 1985); Si 2p3/2 at 107.1 eV in SiH4 gas (our estimate from the 107.3 eV that Ozaki et al., 2016 give for Si 2p, which we take for the doublet's centre).", "known_errors": "Our lab check was on OH, water and small molecules on oxides, half of them on TiO₂. r²SCAN missed 14 measured shifts between two lines of one element in one sample by 0.30 eV on average, or 11% of their mean size (HSE06 by 0.31 eV and PBEsol by 0.29 eV), and by 1.1 at most, and had the right sign in 14 of the 14 of 0.2 eV or more. It missed 4 distances between lines of unlike elements by 0.34 eV on average, or 0.16% (HSE06 by 0.26 eV and PBEsol by 0.53 eV), and by 0.5 at most. That met our own marks. It had no case like this one, with such a species on this sort of substrate, so these values' errors may be larger. On the molecules by which we chose the PAW files, r²SCAN's shifts differed on average from those of all-electron PySCF, whose whole core relaxes, by 0.03 eV for O (2%; 8 molecules; 0.05 eV in the final-state part alone), 0.05 eV for C (1%; 10 molecules; 0.03 eV in the final-state part alone), 0.03 eV for F (3%; 8 molecules; 0.01 eV in the final-state part alone) and 0.18 eV for Si (7%; 6 molecules; 0.11 eV in the final-state part alone). In tests on a few insulators and semiconductors, a line moved by 0.03 eV on average and 0.16 at most with the holes twice as far apart, at the same coverage (21 holes, in PBEsol); by 0.03 eV on average and 0.10 at most with a thicker slab (9 holes, in PBEsol); by 0.01 eV on average and 0.08 at most with a finer k-mesh (15 holes, in PBEsol); by 0.03 eV on average and 0.13 at most with a cutoff of 600 eV and exact projectors (9 holes, in r²SCAN). Between our thin slabs of one compound, the distance of the substrate's own lines from each other varies by up to about 0.4 eV (0.7 in SrTiO₃). No shift of a surface species from a free molecule was checked against measurements, and such a one also has the error of the face's vacuum level. The lines are for this coverage, and include the field of the species in the other cells. In three PBEsol tests outside metals, a quarter of the coverage moved a line by 0.14 to 0.37 eV, or 14 to 27% of the species' change to the vacuum level. A line also depends on its structure: bonds 0.02 Å shorter moved one molecule's Hf 4f by 0.22 eV.", "substrate": {"about": "Its own lines are of a hole on one atom near the clean slab's middle, which is only 5 Å under its outermost atoms, moved by their initial-state shifts to the mean of that element's atoms there.", "binding_energy_eV": {"Si 2p3/2": {"r²SCAN": 108.09, "HSE06": 108.1, "PBEsol": 107.83}, "O 1s": {"r²SCAN": 537.34, "HSE06": 537.28, "PBEsol": 537.31}}, "standard_deviation_of_those_atoms'_levels_in_r²SCAN_eV": {"Si": 0.22, "O": 0.18}, "electronic_permittivity_in_the_slab's_middle_in_r²SCAN": 2.3, "change_of_the_vacuum_level_from_the_clean_face's_in_r²SCAN_eV": 0.15}, "lines": [{"line": "O 1s", "atom": "O1", "which_is": "O in C5H2F6O2, bonded to C, and to Si of the surface", "atoms_like_it_with_itself": 1, "bond_lengths_ang": {"C": [1.42], "surface Si": [1.65]}, "hydrogen_bonds": ["accepted from O, 1.99 Å from the H"], "height_over_the_clean_face's_outermost_heavy_atom_ang": -1.1, "binding_energy_eV": {"r²SCAN": 537.77, "HSE06": 537.76, "PBEsol": 537.78}, "shifts": [{"from": "the substrate's own line", "eV": {"r²SCAN": 0.43, "HSE06": 0.48, "PBEsol": 0.47}, "initial-state_part_in_r²SCAN_eV": 0.65, "final-state_part_in_r²SCAN_eV": -0.22}, {"from": "free Hhfac's O bonded to C", "eV": {"HSE06": -1.15, "PBEsol": -1.17}, "initial-state_part_in_r²SCAN_eV": -0.56, "final-state_part_in_r²SCAN_eV": -0.58}], "in_r²SCAN": {"bader_charge_without_and_with_the_hole_e": [-1.4, -0.8], "species'_gain_of_bader_electrons_with_the_hole": 0.3, "correction_for_the_hole's_images_already_included_eV": 2.27}}, {"line": "C 1s", "atom": "C2", "which_is": "C in C5H2F6O2, bonded to O and 2 C, and to C of the surface", "atoms_like_it_with_itself": 1, "bond_lengths_ang": {"O": [1.42], "C": [1.5, 1.53], "surface C": [1.53]}, "height_over_the_clean_face's_outermost_heavy_atom_ang": 0.1, "binding_energy_eV": {"r²SCAN": 292.93, "HSE06": 293.08, "PBEsol": 292.87}, "shifts": [{"from": "free Hhfac's C bonded to O and 2 C (the one at 294.47 eV in r²SCAN, 1.23, 1.43 and 1.54 Å from its heavy neighbours)", "eV": {"r²SCAN": -1.53, "HSE06": -1.65, "PBEsol": -1.49}, "initial-state_part_in_r²SCAN_eV": -0.74, "final-state_part_in_r²SCAN_eV": -0.79}], "in_r²SCAN": {"bader_charge_without_and_with_the_hole_e": [0.58, -0.5], "species'_gain_of_bader_electrons_with_the_hole": 0.57, "correction_for_the_hole's_images_already_included_eV": 2.35}}, {"line": "F 1s", "atom": "F3", "which_is": "F in C5H2F6O2, bonded to C", "atoms_like_it_with_itself": 6, "bond_lengths_ang": {"C": [1.34]}, "height_over_the_clean_face's_outermost_heavy_atom_ang": 0.3, "binding_energy_eV": {"r²SCAN": 693.14, "HSE06": 693.17, "PBEsol": 693.06}, "shifts": [{"from": "free Hhfac's F bonded to C (the mean of 6 such atoms, at 694.49 eV in r²SCAN, which lie from 694.41 to 694.63)", "eV": {"r²SCAN": -1.35, "HSE06": -1.36, "PBEsol": -1.39}, "initial-state_part_in_r²SCAN_eV": -0.69, "final-state_part_in_r²SCAN_eV": -0.66}], "in_r²SCAN": {"bader_charge_without_and_with_the_hole_e": [-0.67, 0.07], "species'_gain_of_bader_electrons_with_the_hole": 0.08, "range_of_the_like_atoms'_initial-state_shifts_from_this_one_eV": [-0.19, 0.35], "correction_for_the_hole's_images_already_included_eV": 2.34}}, {"line": "O 1s", "atom": "O4", "which_is": "O in C5H2F6O2, bonded to H and C", "atoms_like_it_with_itself": 1, "bond_lengths_ang": {"H": [0.97], "C": [1.34]}, "hydrogen_bonds": ["donated to O, 1.99 Å from the H"], "height_over_the_clean_face's_outermost_heavy_atom_ang": -2.2, "binding_energy_eV": {"r²SCAN": 538.59, "HSE06": 538.56, "PBEsol": 538.49}, "shifts": [{"from": "the substrate's own line", "eV": {"r²SCAN": 1.25, "HSE06": 1.28, "PBEsol": 1.19}, "initial-state_part_in_r²SCAN_eV": 1.03, "final-state_part_in_r²SCAN_eV": 0.22}, {"from": "free Hhfac's O bonded to H and C", "eV": {"r²SCAN": -1.85, "HSE06": -1.85, "PBEsol": -1.9}, "initial-state_part_in_r²SCAN_eV": -1.18, "final-state_part_in_r²SCAN_eV": -0.67}], "in_r²SCAN": {"bader_charge_without_and_with_the_hole_e": [-1.18, -0.74], "species'_gain_of_bader_electrons_with_the_hole": 0.14, "correction_for_the_hole's_images_already_included_eV": 2.24}}, {"line": "C 1s", "atom": "C5", "which_is": "C in C5H2F6O2, bonded to 2 C and O", "atoms_like_it_with_itself": 1, "bond_lengths_ang": {"C": [1.34, 1.51], "O": [1.34]}, "height_over_the_clean_face's_outermost_heavy_atom_ang": -1.0, "binding_energy_eV": {"r²SCAN": 292.04, "HSE06": 292.15, "PBEsol": 291.96}, "shifts": [{"from": "free Hhfac's C bonded to O and 2 C (the one at 294.33 eV in r²SCAN, 1.31, 1.36 and 1.52 Å from its heavy neighbours)", "eV": {"r²SCAN": -2.29, "HSE06": -2.33, "PBEsol": -2.3}, "initial-state_part_in_r²SCAN_eV": -1.54, "final-state_part_in_r²SCAN_eV": -0.75}], "in_r²SCAN": {"bader_charge_without_and_with_the_hole_e": [0.53, -0.54], "species'_gain_of_bader_electrons_with_the_hole": 0.19, "correction_for_the_hole's_images_already_included_eV": 2.31}}, {"line": "C 1s", "atom": "C6", "which_is": "C in C5H2F6O2, bonded to 3 F and C", "atoms_like_it_with_itself": 2, "bond_lengths_ang": {"F": [1.34, 1.34, 1.35], "C": [1.51]}, "height_over_the_clean_face's_outermost_heavy_atom_ang": -0.9, "binding_energy_eV": {"r²SCAN": 297.4, "HSE06": 297.65, "PBEsol": 297.13}, "shifts": [{"from": "free Hhfac's C bonded to 3 F and C (the one at 299.11 eV in r²SCAN, 1.34, 1.34, 1.34 and 1.52 Å from its heavy neighbours)", "eV": {"PBEsol": -1.76}, "initial-state_part_in_r²SCAN_eV": -0.92, "final-state_part_in_r²SCAN_eV": -0.79}], "in_r²SCAN": {"bader_charge_without_and_with_the_hole_e": [1.85, 0.84], "species'_gain_of_bader_electrons_with_the_hole": 0.11, "range_of_the_like_atoms'_initial-state_shifts_from_this_one_eV": [0.0, 0.21], "correction_for_the_hole's_images_already_included_eV": 2.29}}, {"line": "C 1s", "atom": "C7", "which_is": "C in C5H2F6O2, bonded to H and 2 C", "atoms_like_it_with_itself": 1, "bond_lengths_ang": {"H": [1.08], "C": [1.34, 1.5]}, "height_over_the_clean_face's_outermost_heavy_atom_ang": 0.1, "binding_energy_eV": {"r²SCAN": 289.89, "HSE06": 289.98, "PBEsol": 289.88}, "shifts": [{"from": "free Hhfac's C bonded to H and 2 C", "eV": {"r²SCAN": -1.9, "HSE06": -1.85, "PBEsol": -1.93}, "initial-state_part_in_r²SCAN_eV": -0.94, "final-state_part_in_r²SCAN_eV": -0.96}], "in_r²SCAN": {"bader_charge_without_and_with_the_hole_e": [0.06, -1.19], "species'_gain_of_bader_electrons_with_the_hole": 0.17, "correction_for_the_hole's_images_already_included_eV": 2.31}}, {"line": "Si 2p3/2", "atom": "Si8", "which_is": "surface Si bonded to 2 O and C, and to O of the species", "atoms_like_it_with_itself": 1, "bond_lengths_ang": {"O": [1.63, 1.63], "C": [1.83], "species O": [1.65]}, "height_over_the_clean_face's_outermost_heavy_atom_ang": -1.8, "binding_energy_eV": {"r²SCAN": 107.5, "HSE06": 107.54, "PBEsol": 107.3}, "shifts": [{"from": "the substrate's own line", "eV": {"r²SCAN": -0.59, "HSE06": -0.57, "PBEsol": -0.54}, "initial-state_part_in_r²SCAN_eV": -0.42, "final-state_part_in_r²SCAN_eV": -0.17}], "in_r²SCAN": {"bader_charge_without_and_with_the_hole_e": [3.11, 3.0], "correction_for_the_hole's_images_already_included_eV": 2.21}}, {"line": "C 1s", "atom": "C9", "which_is": "surface C bonded to 3 H, and to C of the species", "atoms_like_it_with_itself": 1, "bond_lengths_ang": {"H": [1.08, 1.09, 1.09], "species C": [1.53]}, "height_over_the_clean_face's_outermost_heavy_atom_ang": 0.1, "binding_energy_eV": {"r²SCAN": 290.09, "HSE06": 290.14, "PBEsol": 290.03}, "in_r²SCAN": {"bader_charge_without_and_with_the_hole_e": [-0.08, -1.09], "correction_for_the_hole's_images_already_included_eV": 2.35}}], "agreement_of_the_functionals": {"shifts_whose_sign_they_agree_on": 10, "shifts_whose_sign_they_disagree_on": 0, "their_mean_span": "0.07 eV, or 5% of the shifts' mean size"}, "clean_face's_top_atoms'_binding_energies_in_r²SCAN_eV": ["C bonded to 3 H and Si, 0.7 Å deep: 289.31", "Si bonded to 3 O and C, 1.6 Å deep: 107.43", "O bonded to 2 Si, 1.6 Å deep: 537.11", "Si bonded to 2 O and 2 C, 1.8 Å deep: 106.66", "Si bonded to 4 O, 2.1 Å deep: 108.08"], "structure": {"about": "In Å, with z along the outward normal. The atoms with lines are numbered, and the rest of the species and the slab's nearest atoms follow.", "cell_ang": [[12.048, 0.0, 0.0], [-0.184, 12.041, 0.0], [0.0, 0.0, 23.0]], "atoms": ["O1 0.00 0.00 0.00", "C2 -0.78 -0.02 1.19", "F3 -3.31 -3.39 1.44", "O4 -2.26 -1.19 -1.09", "C5 -2.33 -1.66 0.16", "C6 -3.33 -2.79 0.24", "C7 -1.66 -1.24 1.24", "Si8 1.39 -0.50 -0.71", "C9 -1.66 1.22 1.23", "F -4.58 -2.32 0.06", "F -3.11 -3.72 -0.69", "C 0.18 0.02 2.39", "F 1.07 -1.00 2.36", "F 0.90 1.15 2.41", "F -0.49 -0.06 3.55", "H -1.84 -1.72 2.19", "H -1.52 -0.56 -1.15", "H -1.08 2.14 1.28", "H -2.29 1.24 0.34", "H -2.32 1.17 2.10", "O 0.95 -0.48 -2.28", "O 2.59 0.56 -0.38", "C 2.14 -2.15 -0.42", "H 0.26 -2.87 1.21", "H 3.09 -2.15 -0.97", "H 1.54 -2.90 -0.91", "H 2.33 -2.41 0.62", "H -0.84 -4.18 1.64", "H 0.11 2.53 -0.56", "H 5.67 -0.76 1.34", "O -0.70 1.46 -2.83", "H 4.71 -2.06 0.63", "Si 4.18 0.19 -0.31", "O -5.47 -1.90 -2.68", "H 3.99 -0.99 1.84", "Si 0.59 0.61 -3.40", "H 0.39 3.70 0.74", "O -0.89 -5.90 -0.43", "C 0.13 -3.95 1.21", "O -2.96 0.53 -3.78", "C 4.67 -1.03 0.99"]}, "run_times": ["the ground state of a slab in VASP, in PBEsol and then r²SCAN and then HSE06, with its answer to a field (128 atoms): 1,592 s on 16 vCPUs (AMD EPYC).", "a core hole of a slab in VASP, in PBEsol and then r²SCAN and then HSE06, 9 runs (128 atoms): 423 to 740 s each on 16 vCPUs (AMD EPYC, Intel Xeon)."]}